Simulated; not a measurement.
{"formula": "Ca4GdO(BO3)3", "space_group": "Cm", "property": "the electronic and static permittivities, Born charges and optical vibrations at Γ", "method": {"name": "the dielectric response, starting from the crystal as relaxed in r²SCAN+D4", "program": "our DFT code", "run_in": "PBEsol", "as_run": ["Perturbation theory here doesn't take r²SCAN+D4 with spin, so the crystal was relaxed again in PBEsol. Its cell is then 0.5% smaller, and its gap on the k-mesh is 3.57 eV."], "in_general": "Perturbation theory gives the electronic permittivity and Born charges, without dispersion corrections. Where it can't take the ground state's functional, the crystal is relaxed in another. Harmonic vibrations give the ions' part. Against measurements, r²SCAN's electronic permittivity was typically 5% off (HSE06's 2%), at worst 31% high or 66% low, and the top frequency 3%. Across 120 crystals, r²SCAN's static permittivity was typically 4% off below 20, and 21% above. Our DFT code gives the electrons' response and force constants. A repeat uses VASP. Our own scripts take slopes where VASP gives only forces or Berry phases, impose symmetry and sum rules, find the modes, and apply Gonze and Lee's formulas.", "caveats": ["In our tests on other crystals, without a U, PBEsol's electronic permittivity was typically 10% above measurement, and more at narrow gaps."]}, "notes": ["Our DFT code calculated the response to a field and the vibrations at Γ by perturbation theory in PBEsol, for the relaxed crystal, in its magnetic order."], "values": {"electronic_permittivity": 3.31, "static_permittivity": 11.4, "refractive_index": 1.82, "birefringence": 0.034, "lowest_optical_vibration_at_Γ_in_cm⁻¹": 37, "highest_vibration_at_Γ_without_the_longitudinal_shift_in_cm⁻¹": 1333, "highest_vibration_at_Γ_with_the_longitudinal_shift_in_cm⁻¹": 1340}, "structure": {"cell": {"a": 8.056, "b": 15.953, "c": 3.544, "beta": 101.28}, "sites": [["Ca", "4b", 0, 0.1126, 0], ["Ca", "4b", 0.1228, 0.3172, 0.329], ["Gd", "2a", 0.3591, 0, 0.6722], ["B", "2a", 0.7341, 0, 0.3732], ["B", "4b", 0.3099, 0.1943, 0.7556], ["O", "2a", 0.185, 0, 0.0919], ["O", "2a", 0.5597, 0, 0.2755], ["O", "4b", 0.1523, 0.1717, 0.5576], ["O", "4b", 0.3203, 0.4251, 0.4218], ["O", "4b", 0.3287, 0.2688, 0.9527], ["O", "4b", 0.4481, 0.1427, 0.7522]], "relaxed_in": "r²SCAN+D4", "starting_structure": "a measured one from the Crystallography Open Database"}, "notes_on_the_results": {"notes": ["Perturbation theory here doesn't take r²SCAN+D4 with spin, so the crystal was relaxed again in PBEsol. Its cell is then 0.5% smaller, and its gap on the k-mesh is 3.57 eV. In our tests on other crystals, without a U, PBEsol's electronic permittivity was typically 10% above measurement, and more at narrow gaps.", "Electronic permittivity ε∞, with the ions held: 3.33 along b, and from 3.24 to 3.36 in the plane of a and c, with a mean of 3.31. Well below the gap and above the vibrations, the mean gives a refractive index of 1.820, and the birefringence is 0.034.", "Born charges in e, as means over directions, with their range over an element's sites: Ca +2.41 to +2.47, Gd +3.77, B +1.92 to +2.10, O −2.38 to −1.87.", "Static permittivity, with the ions free and the cell held: 13.1 along b, and from 9.31 to 11.9 in the plane of a and c, with a mean of 11.4. Of the 8.13 that the ions add to the mean, 1.28 comes from the vibration at 127 cm⁻¹ (kinetic energy 50% O and 38% Ca), 0.82 from that at 312 cm⁻¹ (56% O and 36% Ca) and 0.76 from that at 244 cm⁻¹ (75% O, 13% Ca and 10% B). The lowest vibration that adds 0.1 or more is at 92 cm⁻¹ (52% Gd, 27% O and 18% Ca), and adds 0.41. The polar vibrations' mean frequency, weighted by what each adds and taken over inverse squares, is 177 cm⁻¹. That leaves out those under 92 cm⁻¹, which together add only 0.04.", "Optical vibrations at Γ, without the longitudinal shift, run from 37 to 1333 cm⁻¹, and number 51. The lowest one's kinetic energy is 50% O, 28% Ca and 22% Gd, and the highest one's 70% B and 30% O. With the field that a long polar wave brings, the highest frequency in any direction is 1340 cm⁻¹."]}, "run_times": {"this_calculation": ["Our DFT code, PBEsol single point (36 atoms, 24 k-points, spin-polarised): 31 s on 4 vCPUs (Intel Xeon).", "Our DFT code, PBEsol single point (36 atoms, 90 k-points, spin-polarised): 2.0 min on 16 vCPUs (Intel Xeon).", "Our DFT code, PBEsol relaxation (36 atoms, 24 k-points, spin-polarised, 8 steps): 2.9 min on 16 vCPUs (Intel Xeon).", "Our DFT code, PBEsol single point with band energies, 2 runs (36 atoms, 90 k-points, spin-polarised): 1.8 min (bands at 27 k-points) and 2.3 min (bands at 67 k-points) on 16 vCPUs (Intel Xeon).", "Our DFT code, PBEsol DFPT Γ-point phonons, permittivity and Born charges with their ground state (36 atoms, 24 k-points, spin-polarised): 67 min on 16 vCPUs (AMD EPYC).", "Together these used 20 vCPU-hours."]}}